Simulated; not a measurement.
{"formula": "C2H2O4·2H2O", "space_group": "P2_1/c", "property": "spin–orbit splittings at the band edges", "method": {"name": "r²SCAN with spin–orbit coupling", "program": "dft", "known_error": "In our tests on 11 semiconductors with no atom heavier than tellurium, r²SCAN's split-off energies were typically 5% under the measured ones (in Carrier and Wei, arXiv:cond-mat/0403409), while its gaps are usually too narrow, and its spin splittings have had only one test against measurement (Sakano et al., arXiv:1205.3005)."}, "notes": ["The bands, and so the gap, were made self-consistent with spin–orbit coupling, with no atom moved.", "The crystal has an inversion, which with time reversal keeps every level twofold, so no band's spins are split.", "Coordinates of k are in the reciprocal axes of the conventional cell.", "The remaining notes are on the crystal's structure and ground state.", "In a crystal of molecules, the gap in r²SCAN+rVV10 was typically 35 to 45% narrower than by G₀W₀ in our tests."], "values": {"r²SCAN_gap_without_the_coupling_eV": 4.08, "r²SCAN_gap_with_the_coupling_eV": 4.08, "valence_top_at": "near k = (0.33, 0, −0.33)", "conduction_bottom_at": "near k = (0.5, 0.48, −0.25)", "valence_spin_splitting_meV": 0, "valence_spin_splitting_coefficient_α_eV_Å": 0, "conduction_spin_splitting_meV": 0, "conduction_spin_splitting_coefficient_α_eV_Å": 0}, "structure": {"cell": {"a": 5.067, "b": 4.845, "c": 9.57, "beta": 102.87}, "sites": [["C", "4e", 0.0977, 0.016, 0.4497], ["H", "4e", 0.1919, 0.6449, 0.7822], ["H", "4e", 0.2978, 0.0418, 0.1019], ["H", "4e", 0.497, 0.2024, 0.8494], ["O", "4e", 0.0638, 0.6728, 0.8519], ["O", "4e", 0.2633, 0.2036, 0.4653], ["O", "4e", 0.3451, 0.6096, 0.6707]], "relaxed_in": "r²SCAN+rVV10", "starting_structure": "a calculated one from the Materials Project"}, "ground_state": {"method": "r²SCAN+rVV10", "program": "dft", "energy_above_hull_meV_per_atom": 47, "magnetic_order": "none"}, "notes_on_the_results": {"notes": ["Without the coupling, neither edge is a threefold level that lies clear of the other bands, so no split-off energy is given."]}, "run_times": {"this_property": ["r²SCAN single point (28 atoms, 48 k-points): 21 s on 4 vCPUs (Intel Xeon).", "r²SCAN single point (28 atoms, 180 k-points): 6 s on 16 vCPUs (Intel Xeon).", "r²SCAN single point with band energies, 3 runs (28 atoms, 48 k-points): from 8 s (bands at 72 k-points) to 10 s (bands at 54 k-points) on 16 vCPUs (Intel Xeon), summing to 27 s.", "r²SCAN single point with band energies (28 atoms, 48 k-points, bands at 9 k-points): 7 s on 4 vCPUs (Intel Xeon).", "r²SCAN+SOC single point with band energies (28 atoms, 48 k-points, with a search for the band edges over many further k-points): 12 s on 16 vCPUs (Intel Xeon).", "Together these used 14 vCPU-minutes."]}}